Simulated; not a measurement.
{"formula": "FeZn3", "space_group": "P4/mmm", "property": "relaxed structure and formation energy", "method": {"name": "r²SCAN", "program": "dft", "known_error": "On magnetic metals in our tests, it missed measured formation enthalpies by 0.08 eV per atom and volumes by 2% on average. Its competing phases and elements may have used any of our builds. Put on one zero, their energies agreed within 0.13 meV per atom in nine of ten, but about one magnetic run in fifty ended in another state."}, "notes": ["A learned potential took the relaxation's first steps, and DFT finished it. No distortion of lower symmetry was looked for, except any that an order of spins or orbitals brings, so the crystal may be unstable against one.", "The hull is built from a list of measured and predicted phases of these elements, in the same method. Most of those were relaxed by a learned potential and then loosely by DFT, which in a few left the potential's cell as it was.", "In our tests the cohesive energies of 22 transition metals missed by 0.4 eV per atom on average, and a compound carries its elements' errors in proportion.", "The states at the Fermi level are averaged over about 0.1 eV.", "A label such as Zn1 counts that element's sites, in the structure's order.", "The formation energy is relative to ferromagnetic bcc Fe and hcp Zn.", "r²SCAN puts the magnetic metals Cr, Fe and Co too low in energy beside many of their compounds, so one that has been made can seem unstable, most of all where that element is among its competing phases. In our tests, the formation energies of CoSb, Co₂P, Zr₂Co, HfCo₂, FeGe, FeSi and Cr₃Si lay about 0.1 to 0.2 eV per atom above measured ones, but those of Pt's alloys with Cr or Fe (CrPt₃, FePt, FePt₃ and Fe₃Pt) lay about as far below.", "r²SCAN can give a metal moments that are too large, or that the real one lacks, and can choose the wrong order."], "caution": "Some of these results are doubtful; see the notes after them.", "structure": {"cell": {"a": 2.625, "c": 7.703}, "sites": [["Fe", "1a", 0, 0, 0], ["Zn", "1b", 0, 0, 0.5], ["Zn", "2h", 0.5, 0.5, 0.2424]], "relaxed_in": "r²SCAN", "before_relaxation": {"source": "a calculated one from the Alexandria database", "space_group": "P4/mmm", "cell": {"a": 2.641, "c": 7.866}, "sites": [["Fe", "1a", 0, 0, 0], ["Zn", "1b", 0, 0, 0.5], ["Zn", "2h", 0.5, 0.5, 0.2355]]}}, "values": {"formation_energy_eV_per_atom": -0.001, "energy_above_hull_meV_per_atom": 25, "cohesive_energy_eV_per_atom": 2.27, "band_gap_eV": 0.0, "states_at_fermi_level_per_eV_per_atom": 0.32, "unenhanced_sommerfeld_coefficient_mJ_per_K2_per_mol_of_atoms": 0.75, "density_g_per_cm3": 7.88, "volume_Å3_per_atom": 13.27, "magnetic_order": "ferromagnetic", "kind_of_order_is_decided_in_this_method": false, "net_moment_μB_per_formula_unit": 2.64, "dimensions_of_bonding": 3, "is_polar": false, "nearest_neighbours_Å": {"Fe–Fe": 2.62, "Zn–Zn": 2.62}, "neighbours": {"Fe": "4 Fe at 2.62 Å and 8 Zn at 2.63 Å [cuboctahedron]", "Zn1": "12 Zn (4 at 2.62 and 8 at 2.72 Å) [cuboctahedron]", "Zn2": "8 Zn (4 at 2.62 and 4 at 2.72 Å) and 4 Fe at 2.63 Å [cuboctahedron]"}, "lowest_mixture_of_other_formulas": [{"formula": "Fe4Zn9", "space_group": "I-43m", "share_of_atoms": 0.756, "formation_energy_eV_per_atom": -0.031, "structure_is_from": "the Materials Project"}, {"formula": "FeZn13", "space_group": "C2/m", "share_of_atoms": 0.244, "formation_energy_eV_per_atom": -0.009, "structure_is_from": "the Materials Project"}], "energy_above_that_mixture_meV_per_atom": 25}, "notes_on_the_results": {"notes": ["Another structure of this formula, one built by analogy in space group Pm-3m, lies 23 meV per atom below the crystal. That structure has a formation energy of −0.023 eV per atom and 12.9 Å³ per atom, and is listed with 4 atoms in its primitive cell. On its own mesh of k-points, that structure's gap is zero in r²SCAN.", "The magnetic order is undecided, since the lowest states are too close to rank with confidence."]}, "run_times": {"relaxation_and_ground_state": ["The learned potential PET-OMat, first guess at the structure, which DFT may not use (4 atoms): 7 s on 4 vCPUs (AMD EPYC).", "r²SCAN single point, 12 runs: from 7 s (4 atoms, 144 k-points, spin-polarised) to 25 s (8 atoms, 810 k-points, spin-polarised) on 4 vCPUs (Intel Xeon), summing to 2.7 min.", "r²SCAN single point, 6 runs (spin-polarised): from 11 s (8 atoms, 1,944 k-points) to 24 s (16 atoms, 256 k-points, light settings) on 16 vCPUs (Intel Xeon), summing to 1.8 min.", "r²SCAN relaxation (4 atoms, 726 k-points, spin-polarised, 6 steps): 23 s on 4 vCPUs (Intel Xeon).", "r²SCAN relaxation, 6 runs (spin-polarised): from 7 s (8 atoms, 384 k-points, 2 steps) to 35 s (16 atoms, 400 k-points, 7 steps) on 16 vCPUs (Intel Xeon), summing to 2.3 min.", "r²SCAN single point with band energies (4 atoms, 3,888 k-points, bands at 355 k-points, spin-polarised): 16 s on 16 vCPUs (Intel Xeon).", "Together these used 82 vCPU-minutes."]}}